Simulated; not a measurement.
{"formula": "MoNi3", "space_group": "Pmmn", "property": "phonon-limited electrical resistivity", "method": {"name": "Harmonic phonons and their coupling to the electrons by linear response in r²SCAN, without spin–orbit coupling, and then the Boltzmann equation, whose result our own script scales to the converged plasma energy", "program": "dft", "known_error": "In our tests it gave 0.35 to 1.6 times the measured resistivities of 37 compounds, and typically 0.85 times."}, "notes": ["The mesh of phonons stands for a supercell 13 Å wide. The electrons' smearing of 0.4 eV, with which the phonons were calculated, can hide a weak charge-density wave. For the sums over the Fermi surface, the phonons and their coupling were interpolated onto a much denser mesh.", "The resistivity that is given without an axis is the inverse of the conductivity's mean over directions, the mean free path is a mean too, and the plasma energy a root mean square.", "In our tests on 20 superconductors, λ in r²SCAN was typically 1.5 times the value inferred from experiment."], "caution": "Some of these results are doubtful; see the notes after them.", "values": {"resistivity_300K_microohm_cm": 22, "resistivity_by_axis_300K_microohm_cm": {"a": 46, "b": 9.9, "c": 61}, "resistivity_rise_300K_percent_per_K": 0.38, "resistivity_77K_microohm_cm": 2.4, "resistivity_of_8nm_wire_along_best_of_three_axes_300K_microohm_cm": 13, "current_weighted_mean_free_path_300K_nm": 5.5, "drude_lifetime_300K_fs": 15, "electronic_thermal_conductivity_by_wiedemann_franz_300K_W_per_m_K": 34, "plasma_energy_eV": 3.9, "plasma_energy_by_axis_eV": {"a": 2.8, "b": 5.7, "c": 2.4}, "root_mean_square_fermi_speed_1e6_m_per_s": 0.29, "states_of_both_spins_at_fermi_level_per_eV_per_atom": 0.81, "electron_phonon_coupling_lambda": 0.32, "transport_electron_phonon_coupling": 0.32, "phonon_energy_below_which_half_of_the_transport_coupling_lies_meV": 23, "phonon_energy_below_which_half_of_the_resistivity_at_77K_lies_meV": 20}, "structure": {"origin_choice": 2, "cell": {"a": 4.198, "b": 4.972, "c": 4.422}, "sites": [["Mo", "2a", 0.25, 0.25, 0.1543], ["Ni", "2b", 0.25, 0.75, 0.1666], ["Ni", "4e", 0.25, -0.0014, 0.6596]], "relaxed_in": "r²SCAN", "starting_structure": "a measured one from the Crystallography Open Database"}, "ground_state": {"method": "r²SCAN", "program": "dft", "energy_above_hull_meV_per_atom": 0, "magnetic_order": "none"}, "notes_on_the_results": {"notes": ["The density of states is averaged over much less than 0.1 eV, and a mean over that range differs from it.", "In μΩ cm, the resistivity is 1207 times the transport coupling, λ_tr, over the square of the plasma energy in eV, times 0.93 for how fully 300 K excites the phonons, and times 0.93 for the rest: the current favours the states that scatter least, and the bands change within kT of the Fermi level. The rise with temperature and the value at 77 K are by Ziman's formula, which at 77 K lay 10 to 80% above the full Boltzmann equation in our tests.", "The wire is a square one along b, the best of three directions at right angles, whose walls scatter every electron diffusely. Wires in other directions may differ: in our two tests on cubic metals, they gave up to 7% more in NiAl, and about twice as much in ReO₃.", "The mean free path isn't scaled to the converged plasma energy, and its convergence with the mesh for the Fermi surface wasn't checked. With an eighth of the points on the mesh for the Fermi surface, the resistivity comes out within 1%, and the wire's differs by under 1%. The full mesh's density of states is within 3% of the converged one. The phonons' own mesh wasn't refined. The phonons were calculated directly at none of the wavevectors that would double the primitive cell, so an instability there could be missed.", "The remaining notes are on the crystal's structure and ground state.", "Learned potentials relaxed some other structures of this formula and put them higher, and DFT didn't calculate them, so one may still be lower."]}, "run_times": {"this_property": ["r²SCAN single point, 2 runs (8 atoms): 5 s (96 k-points) and 23 s (896 k-points) on 4 vCPUs (Intel Xeon 6975P-C).", "r²SCAN relaxation (8 atoms, 420 k-points, 4 steps): 10 s on 4 vCPUs (AMD EPYC 9R45).", "r²SCAN DFPT electron–phonon coupling with its ground state, Boltzmann resistivity and Eliashberg equations (8 atoms, 9×9×9 k-mesh, 3×3×3 q-mesh, 20×20×20 fine k- and q-mesh): 15 min on 60 vCPUs (Intel Xeon).", "Together these used 15 vCPU-hours."]}}